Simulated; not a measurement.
{"formula": "Ag2PbRuBr8", "space_group": "P2/m", "property": "electric field gradients and quadrupole couplings", "method": {"name": "r²SCAN+rVV10", "program": "dft", "known_error": "In our tests on 74 crystals, none a known magnet or with a U, 83 quadrupole couplings lay typically 10% from the measured ones, but small ones can be far off, and in four salts with nearly degenerate d orbitals Fe's Mössbauer splittings were mostly 1.6 to 3 times too large."}, "notes": ["The gradients are for atoms at rest. Vzz is the tensor's principal value of largest size. A coupling is the size of eQVzz/h, for the isotope's tabulated quadrupole moment Q (Stone, IAEA, INDC(NDS)-0833, 2021). A site's number counts its element's sites in the structure's order.", "Spin–orbit coupling is left out, which can move the gradients at and beside Pb. In our tests it moved some heavy elements' by next to nothing, and Bi's in Bi₂Se₃ by over half.", "We haven't compared a gradient at Pb with measurement, so the known error doesn't cover it.", "The gradients are those of the magnetic state, whose order, uneven filling of the orbitals or slight distortion can give a site a gradient or an asymmetry that the structure's symmetry forbids. Where it makes a site's atoms differ, the largest is given. An NQR line leaves out the hyperfine field of that order, which would split it.", "The remaining notes are on the crystal's structure and ground state.", "Without a U, r²SCAN+rVV10 can turn an insulating oxide or halide with moments into a metal.", "The magnetic orders were compared without spin–orbit coupling, which is strong on Ru, and can change which is lowest.", "r²SCAN+rVV10 can give a metal moments that are too large, or that the real one lacks, and can choose the wrong order."], "caution": "Some of these results are doubtful; see the notes after them.", "structure": {"cell": {"a": 6.341, "b": 8.273, "c": 6.867, "beta": 110.74}, "sites": [["Ag", "2i", 0, 0.2415, 0], ["Pb", "1c", 0, 0, 0.5], ["Ru", "1f", 0, 0.5, 0.5], ["Br", "2m", 0.2762, 0, 0.2243], ["Br", "2n", 0.215, 0.5, 0.2625], ["Br", "4o", 0.2614, 0.2902, 0.7222]], "relaxed_in": "r²SCAN+rVV10", "starting_structure": "a calculated one from the Alexandria database"}, "values": {"sites": {"Ag": {"Vzz_1e21_V_per_m2": -1.7, "asymmetry": 0.67}, "Pb": {"Vzz_1e21_V_per_m2": 15.4, "asymmetry": 0.21}, "Ru": {"Vzz_1e21_V_per_m2": 9.23, "asymmetry": 0.59, "isotope": "101Ru", "quadrupole_coupling_size_MHz": 103, "highest_NQR_line_MHz": 29.1}, "Br1": {"Vzz_1e21_V_per_m2": -5.62, "asymmetry": 0.18, "Vzz_axis": "at 54° to its shortest bond (to Ag)", "isotope": "79Br", "quadrupole_coupling_size_MHz": 41.9, "highest_NQR_line_MHz": 21.1}, "Br2": {"Vzz_1e21_V_per_m2": 22.8, "asymmetry": 0.42, "Vzz_axis": "towards a neighbouring Ru", "isotope": "79Br", "quadrupole_coupling_size_MHz": 170, "highest_NQR_line_MHz": 87.6}, "Br3": {"Vzz_1e21_V_per_m2": 26.4, "asymmetry": 0.64, "Vzz_axis": "towards a neighbouring Ru", "isotope": "79Br", "quadrupole_coupling_size_MHz": 197, "highest_NQR_line_MHz": 105}}}, "ground_state": {"method": "r²SCAN+rVV10", "program": "dft", "energy_above_hull_meV_per_atom": 18, "magnetic_order": "antiferromagnetic"}, "notes_on_the_results": {"notes": ["By Löwdin's projections, Br1's p orbital along the axis of Vzz holds 1.84 electrons, and the two across it 1.81 each on average; Br2's p orbital along the axis of Vzz holds 1.62 electrons, and the two across it 1.83 each on average; Br3's p orbital along the axis of Vzz holds 1.61 electrons, and the two across it 1.84 each on average. These counts move charge from anions to cations, so they compare only between sites with like neighbours, and to about 0.03 electron. In our tests such counts followed large changes of a gradient, but not always those of about 10%.", "At Ag, Pb and Ru, a coarser mesh of k-points may change the gradient by up to a quarter, or by 0.04 × 10²¹ V/m² where it is small."]}, "run_times": {"this_property": ["r²SCAN+rVV10 single point with electric field gradients, 2 runs (24 atoms, spin-polarised): 2.4 min (140 k-points) and 4.6 min (320 k-points) on 16 vCPUs (Intel Xeon).", "r²SCAN+rVV10 single point (24 atoms, 140 k-points, spin-polarised): 4.5 min on 16 vCPUs (Intel Xeon).", "Together these used 3.1 vCPU-hours."]}}